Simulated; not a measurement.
{"series": "the reactions of one O vacancy (at O182, a vacancy of O) in a stack of amorphous HfO₂ on amorphous In₂O₃, by the reagent", "what_changes": "the reagent", "about": "These values are gathered from the members' own records, and the series may have further members that aren't given here. A pair of members is compared in the methods that have both. The methods disagree on it if two put it in opposite orders, each by more than any stated margin, and it's otherwise too close to tell if one is within that margin. Signs are counted likewise. A percentage is null where the mean size is within the margin. Agreement between methods doesn't show that they're right.", "quantities": [{"quantity": "the reverse barrier, in eV", "methods_and_checks": [{"for": ["H that leaves"], "about": "Plane-wave PAW DFT, with waves that fade out about a cutoff of 510 eV and end at 561, the one k-point (¼, ¼, ¼) and 0.01 eV of Gaussian smearing. A learned potential proposed each route, and r²SCAN and HSE06 each relaxed its ends and its elastic band, unless a member's note says otherwise. The other hybrids are single points on HSE06's path, and the other functionals on r²SCAN's. Each member has its own lowest route, so the partner atoms can differ, as well as what the series changes. A route has a start and an end. Each is this route's own local minimum, with the reactants or the products side by side, and their lowest form can lie well under it. Against 10 measured activation energies of H₂'s reaction with dangling bonds and of the H's loss, with zero-point terms, HSE06 was 0.35 eV off on average (16% of their size). That missed our marks, but beat predicting no change between like cases. The others' mean misses were: HISS 0.36 eV (17%), r²SCAN 0.39 eV (18%). At the Si and Ge of a channel, its barriers counted from H₂ in the gas were on average 0.33 eV too low (21%), and its energies to free an H atom 0.48 eV too high (18%). Some of the measured barriers count from H₂ dissolved in the oxide, which could move that first error by 0.1 eV (6%) either way. Those are all in Si, SiGe, SiC or SiO₂, and no other material's, passivant's or step's energy was checked."}, {"for": ["H₂"], "about": "Plane-wave PAW DFT, with waves that fade out about a cutoff of 510 eV and end at 561, the one k-point (¼, ¼, ¼) and 0.01 eV of Gaussian smearing. A learned potential proposed each route, and r²SCAN and HSE06 each relaxed its ends and its elastic band, unless a member's note says otherwise. The other hybrids are single points on HSE06's path, and the other functionals on r²SCAN's. Each member has its own lowest route, so the partner atoms can differ, as well as what the series changes. A route has a start and an end. Each is this route's own local minimum, with the reactants or the products side by side, and their lowest form can lie well under it. A site alone was relaxed once from the clean stack's structure, with no search for lower forms. Against 10 measured activation energies of H₂'s reaction with dangling bonds and of the H's loss, with zero-point terms, HSE06 was 0.35 eV off on average (16% of their size). That missed our marks, but beat predicting no change between like cases. The others' mean misses were: HISS 0.36 eV (17%), r²SCAN 0.39 eV (18%). At the Si and Ge of a channel, its barriers counted from H₂ in the gas were on average 0.33 eV too low (21%), and its energies to free an H atom 0.48 eV too high (18%). Some of the measured barriers count from H₂ dissolved in the oxide, which could move that first error by 0.1 eV (6%) either way. Those are all in Si, SiGe, SiC or SiO₂, and no other material's, passivant's or step's energy was checked."}], "members": [{"member": "H that leaves", "note": "The step is H in the O vacancy → the vacancy + H on a nearby anion, in a cell of charge +1. In r²SCAN another route's end, with the products placed otherwise, lies 0.52 eV under this one's, so the barrier from there is that much higher. The two paths differ in whether In35–O101 and In33–O242 change, so some of the functionals' spread may come from that.", "HSE06": 0.79, "HISS": 0.93, "r²SCAN": 0.62}, {"member": "H₂", "note": "The step is the O vacancy + H₂ → 2 H on its cations. In r²SCAN the program warned that an end may lie above its minimum, which would make the barrier from it too low. The two paths differ in whether In35–O101 and Hf159–H252 change, so some of the functionals' spread may come from that.", "HSE06": 0.89, "HISS": 1.16, "r²SCAN": 0.77, "r²SCAN+rVV10": 0.76, "RPBE": 0.49}], "agreement": {"margin": 0.05, "all methods": {"on_each_member's_sign": {"agree": 2, "disagree": 0}, "on_each_pair's_order": {"agree": 1, "disagree": 0}}, "HISS against HSE06": {"on_each_member's_sign": {"agree": 2, "disagree": 0}, "on_each_pair's_order": {"agree": 1, "disagree": 0}, "mean_difference": 0.205, "mean_absolute_difference_as_percent_of_the_mean_size": 24.4, "mean_absolute_difference_in_changes_between_members_as_percent_of_their_mean_size": 130.0}, "r²SCAN against HSE06": {"on_each_member's_sign": {"agree": 2, "disagree": 0}, "on_each_pair's_order": {"agree": 1, "disagree": 0}, "mean_difference": -0.145, "mean_absolute_difference_as_percent_of_the_mean_size": 17.3, "mean_absolute_difference_in_changes_between_members_as_percent_of_their_mean_size": 50.0}}}]}